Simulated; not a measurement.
{"formula": "Cs2Zn3ScF12", "space_group": "R-3m", "property": "relaxed structure and formation energy", "method": {"name": "r²SCAN", "program": "dft", "known_error": "On oxides and halides in our tests, it missed measured formation enthalpies by 0.07 eV per atom and volumes by 1% on average. Its competing phases and elements may have used any of our builds. Put on one zero, their energies agreed within 0.13 meV per atom in nine of ten, but about one magnetic run in fifty ended in another state."}, "notes": ["A learned potential took the relaxation's first steps, and DFT finished it. No distortion of lower symmetry was looked for, except any that an order of spins or orbitals brings, so the crystal may be unstable against one.", "The hull is built from a list of measured and predicted phases of these elements, in the same method. Most of those were relaxed by a learned potential and then loosely by DFT, which in a few left the potential's cell as it was.", "In our tests the cohesive energies of 22 transition metals missed by 0.4 eV per atom on average, and a compound carries its elements' errors in proportion.", "The states at the Fermi level are averaged over about 0.1 eV.", "A label such as F1 counts that element's sites, in the structure's order.", "The formation energy is relative to bcc Cs, hcp Zn, hcp Sc (ferromagnetic in r²SCAN, unlike the real metal; the moments lower that metal by about 40 meV per Sc atom) and F₂ molecules.", "Our list of phases has no other structure of this formula, so none was compared."], "caution": "Some of these results are doubtful; see the notes after them.", "values": {"formation_energy_eV_per_atom": -2.986, "energy_above_hull_meV_per_atom": 0, "cohesive_energy_eV_per_atom": 4.12, "band_gap_eV": 0.0, "states_at_fermi_level_per_eV_per_atom": 0.2, "unenhanced_sommerfeld_coefficient_mJ_per_K2_per_mol_of_atoms": 0.47, "density_g_per_cm3": 4.26, "volume_Å3_per_atom": 15.9, "magnetic_order": "none", "dimensions_of_bonding": 3, "is_polar": false, "nearest_neighbours_Å": {"Zn–F": 1.94, "Sc–F": 2.02, "Cs–F": 3.19}, "neighbours": {"Cs": "15 F at 3.19 to 3.67 Å [3 more F at 4.04 Å]", "Zn": "6 F (4 at 1.94 and 2 at 2.05 Å) [ZnF₆ octahedron, angles 87 to 93°]", "Sc": "6 F at 2.02 Å [ScF₆ octahedron]", "F1": "2 Zn at 1.94 Å (140° apart) and 2 Cs at 3.19 and 3.62 Å", "F2": "1 Sc at 2.02 Å, 1 Zn at 2.05 Å (Sc–F–Zn 135°) and 3 Cs (1 at 3.23 and 2 at 3.67 Å)"}, "shortest_distances_of_other_pairs_Å": {"Zn–Zn": 3.64, "Zn–Sc": 3.76}, "lowest_mixture_of_other_formulas": [{"formula": "CsZn2F6", "space_group": "Fd-3m", "share_of_atoms": 0.5, "formation_energy_eV_per_atom": -2.483, "structure_is_by_analogy": true}, {"formula": "CsZnScF6", "space_group": "Pnma", "share_of_atoms": 0.5, "formation_energy_eV_per_atom": -3.477, "structure_is_by_analogy": true}], "energy_above_that_mixture_meV_per_atom": -6}, "structure": {"cell": {"a": 7.285, "c": 18.686}, "sites": [["Cs", "6c", 0, 0, 0.3816], ["Zn", "9d", 0.5, 0, 0.5], ["Sc", "3a", 0, 0, 0], ["F", "18h", 0.1291, 0.8709, 0.184], ["F", "18h", 0.1332, 0.8668, 0.9405]], "relaxed_in": "r²SCAN", "before_relaxation": {"source": "a calculated one from the Alexandria database", "space_group": "R-3m", "cell": {"a": 7.416, "c": 18.974}, "sites": [["Cs", "6c", 0, 0, 0.3797], ["Zn", "9d", 0.5, 0, 0.5], ["Sc", "3a", 0, 0, 0], ["F", "18h", 0.1299, 0.8701, 0.1854], ["F", "18h", 0.1321, 0.8679, 0.9406]]}}, "notes_on_the_results": {"notes": ["Through its 6 F, Zn shares corners with 4 Zn (Zn–F–Zn 140°) and 2 Sc. Through its 6 F, Sc shares corners with 6 Zn. That count leaves out Cs.", "The relaxed crystal is itself among the listed phases, one from Alexandria.", "Weak moments appear on a coarse mesh of k-points, but the finest leaves only a net 0.23 μB in its cell of 18 atoms, which counts as a trace.", "Its Fermi level lies about 0.4 eV below a gap of about 5.7 eV, with 1 hole between them for every 18 atoms.", "By the formula's charges, its anions' p bands have holes, which r²SCAN tends to spread too far. A real crystal would probably trap those, on single anions or between two, and so have a gap."]}, "run_times": {"relaxation_and_ground_state": ["The learned potential PET-MAD, first guess at the structure, which DFT may not use (18 atoms): 11 s on 4 vCPUs (AMD EPYC).", "r²SCAN single point, 4 runs (18 atoms): from 11 s (4×4×4 k-mesh, light settings) to 38 s (50 k-points, spin-polarised) on 4 vCPUs (Intel Xeon), summing to 1.7 min.", "r²SCAN single point, 2 runs (18 atoms, 7×7×7 k-mesh): 9 s and 33 s (spin-polarised) on 16 vCPUs (Intel Xeon).", "r²SCAN relaxation (18 atoms, 5×5×5 k-mesh, spin-polarised, 5 steps): 15 s on 16 vCPUs (AMD EPYC).", "r²SCAN single point with band energies (18 atoms, 196 k-points, bands at 101 k-points): 7 s on 16 vCPUs (AMD EPYC).", "Together these used 24 vCPU-minutes."]}}